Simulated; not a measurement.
{"formula": "NaYGeO4", "space_group": "Pnma", "property": "refractive index and optical absorption", "method": {"name": "r²SCAN by independent particles, moved to HSE06's gap, without excitons, local fields, phonons or spin–orbit coupling", "program": "dft", "known_error": "In our tests on 54 crystals with direct gaps over 1.2 eV, it missed the refractive index measured below the gap by 3% on average, while Abbe numbers were about a quarter too high, and absorption near the edge was often only half the measured."}, "notes": ["The remaining notes are on the crystal's structure and ground state.", "The gap in r²SCAN is typically 20 to 30% too narrow, by our tests."], "structure": {"cell": {"a": 11.407, "b": 6.445, "c": 5.262}, "sites": [["Na", "4a", 0, 0, 0], ["Y", "4c", 0.2226, 0.25, 0.4979], ["Ge", "4c", 0.4037, 0.25, 0.0569], ["O", "4c", 0.0461, 0.25, 0.3226], ["O", "4c", 0.3906, 0.25, 0.7297], ["O", "8d", 0.1726, 0.5423, 0.7098]], "relaxed_in": "r²SCAN", "starting_structure": "a calculated one from the Materials Project"}, "values": {"refractive_index_at_long_wavelengths": 1.72, "electronic_permittivity": 2.96, "refractive_index_at_589_nm": 1.74, "refractive_index_at_589_nm_by_polarisation": {"along a": 1.75, "along b": 1.73, "along c": 1.74}, "birefringence_at_long_wavelengths": 0.028, "birefringence_at_589_nm": 0.029, "abbe_number": 50, "onset_of_direct_absorption_at_1_per_μm_eV": 5.79, "onset_above_band_gap_eV": 0.25, "onset_of_direct_absorption_at_10_per_μm_eV": 6.59, "direct_absorption_at_589_nm_per_μm": 0, "efficiency_of_an_ideal_solar_cell_0.5_μm_thick_by_direct_absorption_percent": 0.0}, "ground_state": {"method": "r²SCAN", "program": "dft", "energy_above_hull_meV_per_atom": 0, "magnetic_order": "none"}, "notes_on_the_results": {"notes": ["Every transition is moved up by 1.12 eV, which makes the least direct gap 5.70 eV, as in HSE06. The band gap in HSE06 is 5.54 eV, and without phonons nothing is absorbed between the two.", "The transition across r²SCAN's least direct gap, at Γ, is allowed: its Kane energy 2|p|²/m is 1.60 eV, as a mean over polarisations (0.00 along a, 4.8 along b and 0.00 along c). That is summed over the 3 transitions within about 0.03 eV of the lowest.", "Some polarisation reaches 1 per μm at 5.73 eV, and at 6.04 eV all of them do, a spread of 0.31 eV. By axis, it is first reached at 5.99 eV along a, 5.73 eV along b and 6.04 eV along c.", "Up to 13 eV, the mean ε₂, smoothed, has peaks of 4.9 at 9.0 eV and 3.3 at 12.5 eV.", "The onsets share the error of HSE06's gap. In our tests on crystals other than halides to which it gave 4 to 6 eV, HSE06 missed 14 measured band gaps by 0.4 eV on average, nearly always too narrow, and 28 edges of absorption by as much, either way."]}, "run_times": {"this_property": ["HSE06 single point with band energies (28 atoms, 18 k-points, bands at 6 k-points): 34 s on 16 vCPUs (AMD EPYC).", "r²SCAN single point with independent-particle optics, 2 runs (28 atoms, 48 k-points): 45 s (1 k-point for the optics, 73 empty bands) and 9.8 min (104 empty bands) on 4 vCPUs (AMD EPYC).", "Together these used 51 vCPU-minutes."]}}